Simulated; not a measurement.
{"material": "amorphous Si₆₆B₂₃Al₆Zr₅ oxynitride with 40% N", "family": "silicate glasses and oxynitrides", "design": {"base": "Si", "second": "B", "second_percent": 23, "third": "Al", "third_percent": 6, "fourth": "Zr", "fourth_percent": 5, "nitrogen": 40}, "nominal_atomic_percent": {"Al": 2.36, "B": 9.03, "N": 24.29, "O": 36.43, "Si": 25.92, "Zr": 1.96}, "method": "One cell of this glass, which learned potentials quenched from the melt and DFT then relaxed. One cell's values scatter about the glass's. Springs kept the hot anions from pairing. So fast a quench leaves more disorder than a real glass has, and the composition may really crystallise or unmix. VASP then calculated the cells in r²SCAN+rVV10 at one k-point, without spin. A cell counts as relaxed if no force is over 0.15 eV/Å. A learned potential proposes how the ions follow a strain or a field, and directions in which it slides are pinned. That can leave one cell's modulus a fifth too high. The moduli are Voigt's averages, an upper bound. Neighbours are counted within 1.32 times the cation's usual distance to its three nearest anions, and their means are over the cations. The mean bond length averages each kind of bond's median. The formation energy is from the elements' crystals and molecules, whose runs had their own cutoff and k-meshes, with no correction. The electrons' responses are plain r²SCAN's. The spectrum is of independent electrons on a finer mesh, with the empty bands raised by HSE06's shift. Tauc's line is fitted where α is 30,000 to 200,000 per cm, and no gap is given where it ends well below the cells' lowest transitions. The index is at 633 nm, from ε∞ in a finite field, with that spectrum's dispersion.", "check_against_measurements": {"summary": "Against measurements on dense films and bulk glasses of oxides and oxynitrides, this method's mean error, and its root-mean-square error in a change, were: density 1% low and 5% (45 cases); Young's modulus 18% low and 21% (29 cases); index 1% high and 3% (34 cases); dielectric constant κ 3% low and 37% (76 cases); Tauc gap 13% low and 23% (31 cases, and 1 with no value). Over amorphous materials of all sorts, they were 1% high and 2% for 50 bond lengths, and 1% high and 13% for 53 coordination numbers. No formation energy or thermal conductivity was compared.", "properties": {"density": {"bar": "met", "least_change_taken_as_resolved": "12%"}, "Young's modulus": {"bar": "missed, with an error in a change of 21% (23% among films), against a bar of 11% and 64% for predicting no change", "least_change_taken_as_resolved": "26%"}, "refractive index": {"bar": "missed, with an error in a change of 4.1% among films, against a bar of 3.5% and 19% for predicting no change", "least_change_taken_as_resolved": "7%"}, "dielectric constant κ": {"bar": "missed, with an error in a change of 37% (45% among films), against a bar of 15% and 90% for predicting no change", "least_change_taken_as_resolved": "57%"}, "Tauc gap": {"bar": "missed, with an error in a change of 23%, against a bar of 9% and 39% for predicting no change", "least_change_taken_as_resolved": "26%"}, "mean bond length": {"bar": "missed, with an error in a change of 2.7% among films, against a bar of 2% and 22% for predicting no change", "least_change_taken_as_resolved": "4%"}, "mean coordination number": {"bar": "missed, with an error in a change of 13% (15% among films), against a bar of 10% and 69% for predicting no change", "least_change_taken_as_resolved": "17%"}}}, "caution": "Some of these results are doubtful; see the notes after them.", "atoms_in_the_cell": {"Al": 2, "B": 9, "N": 23, "O": 36, "Si": 25, "Zr": 2}, "density_g_per_cm3": 2.61, "youngs_modulus_gpa": 102.932, "mean_coordination": 3.763, "mean_bond_length_angstrom": 1.66, "formation_energy_ev_per_atom": -2.118, "static_dielectric_constant": 5.982, "refractive_index": 1.709, "tauc_gap_ev": 5.485, "bulk_modulus_gpa": 65.229, "shear_modulus_gpa": 41.605, "electronic_dielectric_constant": 2.862, "hse06_gap_between_levels_at_gamma_ev": 4.155, "failures": [], "structure_from_the_learned_potential": {"cubic_cell_side_angstrom": 10.724, "positions_angstrom": {"Al": [[9.54, 6.784, 2.81], [2.265, 1.467, 10.32]], "B": [[3.236, 4.956, 0.997], [4.773, 5.707, 10.069], [8.615, 5.214, 4.865], [9.081, 5.19, 8.895], [6.928, 4.319, 10.168], [1.968, 3.534, 6.645], [3.5, 4.989, 7.774], [2.595, 0.898, 2.174], [9.911, 9.731, 7.712]], "N": [[4.345, 5.784, 8.704], [4.103, 5.328, 6.46], [7.176, 0.025, 2.893], [0.434, 9.948, 7.199], [7.95, 0.125, 0.332], [2.062, 5.139, 1.86], [4.112, 1.392, 10.382], [6.511, 2.966, 10.536], [8.839, 8.808, 7.098], [2.354, 4.127, 7.962], [8.211, 2.332, 1.805], [9.069, 4.394, 5.785], [5.391, 2.22, 2.229], [9.99, 0.31, 2.376], [3.1, 10.477, 6.242], [9.372, 10.548, 8.797], [6.697, 6.9, 6.91], [0.469, 6.671, 3.595], [6.37, 0.317, 9.083], [8.19, 6.229, 4.123], [7.253, 8.643, 4.813], [10.297, 4.592, 8.287], [0.935, 2.079, 9.241]], "O": [[7.251, 2.424, 4.282], [8.372, 8.665, 2.255], [3.346, 10.573, 2.618], [3.898, 9.977, 8.71], [3.907, 6.011, 0.406], [6.074, 5.386, 10.345], [2.497, 2.443, 6.079], [4.918, 9.534, 0.255], [8.206, 4.537, 9.712], [10.698, 6.54, 6.298], [0.087, 3.154, 1.685], [5.591, 6.261, 4.566], [3.762, 3.712, 0.675], [4.679, 1.709, 7.341], [0.955, 4.126, 5.961], [1.018, 0.036, 4.626], [2.744, 2.118, 2.812], [3.085, 6.35, 4.078], [2.396, 7.806, 2.013], [9.918, 8.523, 4.637], [7.274, 1.648, 6.948], [4.227, 7.979, 7.016], [9.977, 5.678, 1.496], [7.454, 8.567, 9.279], [9.085, 2.188, 9.837], [1.787, 0.787, 1.088], [9.925, 1.983, 7.244], [4.224, 4.033, 3.961], [10.078, 2.094, 4.015], [4.513, 1.551, 4.722], [1.005, 4.569, 10.416], [5.633, 8.341, 2.777], [1.719, 8.37, 5.41], [5.682, 10.157, 6.718], [9.048, 0.075, 5.098], [8.814, 6.466, 8.501]], "Si": [[3.678, 1.351, 6.096], [10.085, 1.422, 8.761], [0.516, 4.673, 1.232], [8.511, 10.335, 1.838], [6.888, 7.0, 5.147], [6.942, 9.118, 3.224], [4.998, 6.573, 7.295], [7.828, 10.171, 9.491], [4.196, 5.424, 4.769], [10.326, 0.415, 4.056], [4.852, 10.67, 9.841], [1.994, 6.504, 2.883], [8.713, 9.205, 5.501], [0.426, 7.493, 5.061], [0.96, 3.811, 9.001], [7.89, 1.905, 0.148], [4.209, 9.572, 7.158], [6.047, 0.833, 7.497], [4.196, 2.498, 3.45], [9.807, 2.106, 2.339], [1.512, 9.908, 5.985], [7.902, 7.681, 7.965], [6.924, 1.754, 2.869], [10.471, 4.976, 6.639], [4.966, 2.576, 0.569]], "Zr": [[3.987, 8.919, 1.86], [8.651, 2.276, 5.759]]}}, "structure_relaxed_by_dft": {"cubic_cell_side_angstrom": 10.716, "positions_angstrom": {"Al": [[9.512, 6.798, 2.785], [2.261, 1.471, 10.332]], "B": [[3.219, 4.948, 0.992], [4.773, 5.703, 10.069], [8.615, 5.222, 4.856], [9.08, 5.182, 8.901], [6.931, 4.314, 10.176], [1.962, 3.535, 6.63], [3.492, 4.985, 7.767], [2.591, 0.875, 2.193], [9.912, 9.714, 7.712]], "N": [[4.356, 5.772, 8.695], [4.098, 5.319, 6.445], [7.179, 0.02, 2.884], [0.438, 9.97, 7.208], [7.958, 0.121, 0.332], [2.053, 5.136, 1.855], [4.106, 1.377, 10.378], [6.505, 2.961, 10.526], [8.837, 8.793, 7.09], [2.348, 4.123, 7.949], [8.206, 2.33, 1.804], [9.049, 4.403, 5.792], [5.385, 2.226, 2.223], [9.98, 0.309, 2.391], [3.109, 10.464, 6.234], [9.362, 10.525, 8.792], [6.701, 6.888, 6.898], [0.454, 6.677, 3.588], [6.363, 0.317, 9.085], [8.193, 6.243, 4.119], [7.242, 8.644, 4.813], [10.288, 4.594, 8.28], [0.94, 2.067, 9.23]], "O": [[7.24, 2.416, 4.285], [8.379, 8.641, 2.26], [3.347, 10.543, 2.644], [3.91, 9.944, 8.7], [3.903, 6.005, 0.412], [6.072, 5.381, 10.354], [2.483, 2.434, 6.066], [4.927, 9.521, 0.266], [8.217, 4.533, 9.738], [10.672, 6.558, 6.289], [0.083, 3.146, 1.683], [5.589, 6.251, 4.559], [3.736, 3.7, 0.646], [4.666, 1.714, 7.343], [0.952, 4.141, 5.946], [1.024, 0.065, 4.646], [2.739, 2.106, 2.818], [3.084, 6.366, 4.055], [2.362, 7.808, 1.985], [9.918, 8.553, 4.629], [7.263, 1.686, 6.966], [4.236, 7.965, 6.994], [9.971, 5.68, 1.485], [7.447, 8.555, 9.277], [9.083, 2.179, 9.815], [1.785, 0.762, 1.099], [9.931, 1.971, 7.225], [4.213, 4.038, 3.94], [10.075, 2.104, 4.018], [4.52, 1.555, 4.721], [1.01, 4.55, 10.405], [5.633, 8.318, 2.767], [1.718, 8.37, 5.413], [5.691, 10.164, 6.708], [9.04, 0.089, 5.109], [8.803, 6.458, 8.511]], "Si": [[3.674, 1.354, 6.09], [10.092, 1.404, 8.747], [0.513, 4.666, 1.228], [8.518, 10.315, 1.833], [6.885, 6.996, 5.134], [6.929, 9.113, 3.225], [5.004, 6.555, 7.28], [7.816, 10.16, 9.487], [4.185, 5.427, 4.753], [10.321, 0.419, 4.067], [4.847, 10.651, 9.837], [1.975, 6.506, 2.87], [8.701, 9.208, 5.498], [0.42, 7.501, 5.048], [0.956, 3.799, 8.988], [7.893, 1.904, 0.143], [4.221, 9.558, 7.145], [6.044, 0.849, 7.503], [4.193, 2.499, 3.446], [9.797, 2.099, 2.341], [1.514, 9.906, 5.991], [7.897, 7.669, 7.961], [6.917, 1.754, 2.865], [10.456, 4.99, 6.629], [4.955, 2.573, 0.559]], "Zr": [[3.978, 8.893, 1.859], [8.641, 2.284, 5.758]]}}, "notes_on_the_results": {"known_limit": "Over the 6 cells of amorphous Si₆₆B₂₃Al₆Zr₅ oxynitride with 40% N, 3 of the 54 B atoms have only two neighbours. The learned potential's fast quench often leaves such atoms, so boron's coordination here, and the properties that depend on it, needn't be a real glass's."}, "run_times": ["melt and quench on the learned potential PET-MAD-S 1.6 (with VASP's single points, to correct its pressure), 6 runs (97 to 102 atoms): 5,205 to 14,040 s each on 4 vCPUs (AMD EPYC).", "r²SCAN+rVV10 relaxation in VASP, 6 runs (97 to 102 atoms): 360 to 554 s each on 16 vCPUs (AMD EPYC, Intel Xeon).", "r²SCAN response to a field in VASP, 4 runs (97 to 102 atoms): 995 to 1,760 s each on 16 vCPUs (AMD EPYC, Intel Xeon).", "r²SCAN+rVV10 force constants in VASP, 4 runs (97 to 102 atoms): 541 to 752 s each on 16 vCPUs (AMD EPYC).", "r²SCAN+rVV10 elastic constants in VASP, 6 runs (97 to 102 atoms): 755 to 1,125 s each on 16 vCPUs (AMD EPYC).", "HSE06 levels in VASP, 4 runs (97 to 102 atoms): 113 to 187 s each on 16 vCPUs (AMD EPYC, Intel Xeon).", "r²SCAN optical spectrum in VASP, 4 runs (97 to 102 atoms): 351 to 695 s each on 16 vCPUs (AMD EPYC)."]}